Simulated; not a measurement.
{"formula": "Ra2AsCl", "space_group": "R-3m", "property": "refractive index and optical absorption", "method": {"name": "r²SCAN+rVV10 by independent particles, moved to HSE06's gap, without excitons, local fields, phonons or spin–orbit coupling", "program": "dft", "known_error": "In our tests on 54 crystals with direct gaps over 1.2 eV, it missed the refractive index measured below the gap by 3% on average, while Abbe numbers were about a quarter too high, and absorption near the edge was often only half the measured."}, "notes": ["The onsets share the error of HSE06's gap. In our tests on 150 semiconductors to which it gave 1 to 4 eV, HSE06 missed the measured gap by 0.3 eV on average, and was up to about 1 eV too narrow in ionic ones.", "Coordinates of k are in the reciprocal axes of the conventional cell.", "The remaining notes are on the crystal's structure and ground state.", "Nearly all the compounds of Ra from which the hull is built are copies of like elements' compounds, so a missing competing phase is likelier than usual.", "The gap in r²SCAN+rVV10 is typically 20 to 30% too narrow, by our tests."], "caution": "Some of these results are doubtful; see the notes after them.", "structure": {"cell": {"a": 4.881, "c": 22.823}, "sites": [["Ra", "6c", 0, 0, 0.2557], ["As", "3a", 0, 0, 0], ["Cl", "3b", 0, 0, 0.5]], "relaxed_in": "r²SCAN+rVV10", "starting_structure": "a guess, made by putting other elements into another crystal's structure, with its cell estimated from like compounds, by learned potentials and a fit to DFT's volumes"}, "values": {"refractive_index_at_long_wavelengths": 2.37, "electronic_permittivity": 5.62, "refractive_index_at_589_nm": 2.8, "refractive_index_at_589_nm_by_polarisation": {"across c": 2.85, "along c": 2.7}, "birefringence_at_long_wavelengths": 0.015, "birefringence_at_589_nm": 0.152, "abbe_number": null, "onset_of_direct_absorption_at_1_per_μm_eV": 1.81, "onset_above_band_gap_eV": 0.01, "onset_of_direct_absorption_at_10_per_μm_eV": 2.26, "direct_absorption_at_589_nm_per_μm": 7.7, "efficiency_of_an_ideal_solar_cell_0.5_μm_thick_by_direct_absorption_percent": 26.6}, "ground_state": {"method": "r²SCAN+rVV10", "program": "dft", "energy_above_hull_meV_per_atom": 0, "magnetic_order": "none"}, "notes_on_the_results": {"notes": ["Every transition is moved up by 0.44 eV, which makes the least direct gap 1.79 eV, as in HSE06. That is also its band gap.", "The transition across r²SCAN+rVV10's least direct gap, at the zone-boundary point k = (0, 0.5, 1), is weak: its Kane energy 2|p|²/m is 0.46 eV, as a mean over polarisations (0.69 across c and 0.00 along c). No transition at that point up to 3.0 eV higher has a mean Kane energy of 1 eV.", "The polarisations' onsets lie close together: their spread, from where one reaches 1 per μm to where all do, is 0.05 eV.", "Up to 9 eV, the mean ε₂, smoothed by 0.1 eV, has 5 peaks, of which the lowest in energy and the most prominent are 4.0 at 2.8 eV, 5.5 at 4.1 eV, 5.2 at 5.4 eV and 5.6 at 6.1 eV.", "Light of 589 nm lies above the direct gap, so the index there is the real part of a complex one, which we haven't tested and which can change fast with the wavelength. The mean index doesn't rise from 656 nm to 486, where it is 2.82 and 2.74, so it has no Abbe number.", "Sunlight (AM1.5G) offers 19.8 mA/cm² above the band gap of 1.79 eV, of which a film 500 nm thick on a mirror, with no reflection at its front, absorbs 19.4. With only the radiative loss of a perfect absorber with that gap, a film's efficiency would be 26.6%.", "Spin–orbit coupling, which is left out, narrows the least direct gap by 0.09 eV, and may move the onsets by as much."]}, "run_times": {"this_property": ["HSE06 single point with band energies (4 atoms, 108 k-points, bands at 2 k-points): 21 s on 16 vCPUs (Intel Xeon).", "r²SCAN+rVV10 single point with independent-particle optics, 2 runs (4 atoms, 108 k-points): 11 s (1 k-point for the optics, 18 empty bands) and 5.2 min (37 empty bands, k·p interpolation between the k-points) on 4 vCPUs.", "Together these used 27 vCPU-minutes."]}}